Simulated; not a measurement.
{"formula": "Ag3CuS2", "space_group": "I4_1/amd", "property": "an insulator's quasiparticle gap, as photoemission measures it", "method": {"name": "G₀W₀, starting from the crystal as relaxed in r²SCAN", "program": "dft", "settings": {"start": "HSE06"}, "as_run": ["G₀W₀ from HSE06, by the DFT code, on the structure that r²SCAN relaxed in the DFT code, with the screening's full dependence on frequency and without spin–orbit coupling or phonons."], "by_quantity": ["band gap, least direct gap: G₀W₀ from HSE06"], "in_general": "One step of many-body perturbation theory corrects a starting functional's band edges for screened exchange and correlation. Excitons, phonons and spin–orbit coupling, which usually lower absorption edges, are left out. Started from r²SCAN it averaged 0.1 eV above 24 simple solids' measured gaps, and started from HSE06 0.3, scattering by 0.2. From r²SCAN, shallow filled d levels left gaps too narrow, by 1.4 eV in CuCl and 0.5 in ZnO, probably partly because our basis is incomplete. The DFT code calculates the quasiparticle levels. Our own scripts extrapolate them in plane waves and k-points, interpolate the corrections onto the crystal's denser bands, and for heavy atoms may estimate spin–orbit coupling from its effect in r²SCAN."}, "notes": ["G₀W₀ from HSE06, by the DFT code, on the structure that r²SCAN relaxed in the DFT code, with the screening's full dependence on frequency and without spin–orbit coupling or phonons."], "structure": {"origin_choice": 2, "cell": {"a": 8.537, "c": 12.064}, "sites": [["Ag", "8c", 0, 0, 0], ["Ag", "16g", 0.3153, 0.5653, 0.875], ["Cu", "8e", 0, 0.25, 0.2245], ["S", "16h", 0, -0.0023, 0.2131]], "relaxed_in": "r²SCAN", "starting_structure": "a measured one from the Crystallography Open Database"}, "values": {"band_gap_by_G₀W₀_from_HSE06_in_eV": 1.16, "least_direct_gap_by_G₀W₀_from_HSE06_in_eV": 1.16, "excess_of_the_least_direct_gap_over_the_band_gap_by_G₀W₀_from_HSE06_in_eV": 0}, "notes_on_the_results": {"notes": ["Band gap by G₀W₀: 1.16 eV, direct, at Γ.", "In HSE06, G₀W₀'s two edge states lie 0.97 eV apart. With bare exact exchange in place of HSE06's exchange and correlation they would lie 6.1 eV apart, so screening takes back 4.9 eV. The quasiparticles' weights Z are 0.77 at the top and 0.79 at the bottom.", "Convergence: 27 k-points, with the screening and the empty bands cut off at 100 eV, give an unconverged 1.03 eV. Extrapolating the mesh, from 16 and 27 points, changes that by −0.02 eV. Extrapolating the basis, by runs with harder PAW files and cutoffs of up to 260 eV on a coarser mesh, and by a remainder that is fitted to higher cutoffs in small cells, changes it by +0.15 eV. The numerical error is about ±0.06 eV, mostly from the basis."], "on_the_method": {"caveats": ["The numerical error is about ±0.06 eV, mostly from the basis."], "uncertainty_of_the_calculation": {"band gap": "0.06 eV"}}}, "run_times": {"this_calculation": ["G₀W₀@HSE06 quasiparticle energies with their ground state, 4 runs (24 atoms): from 43 s (1 k-point, 2,292 bands, 165 eV screening cutoff) to 1.9 min (1 k-point, 4,361 bands, 260 eV screening cutoff) on 16 vCPUs, summing to 5.1 min.", "G₀W₀@HSE06 quasiparticle energies with their ground state (24 atoms, 3×3×3 k-mesh, 1,174 bands, 100 eV screening cutoff): 57 s on 60 vCPUs (AMD EPYC).", "G₀W₀@HSE06 quasiparticle energies with their ground state (24 atoms, 1 k-point, 1,174 bands, 100 eV screening cutoff): 23 s on 4 vCPUs (AMD EPYC).", "r²SCAN single point with band energies (24 atoms, 75 k-points, bands at 7 k-points): 14 s on 4 vCPUs (AMD EPYC).", "r²SCAN+SOC single point with band energies (24 atoms, 75 k-points, with a search for the band edges over many further k-points): 41 s on 16 vCPUs (AMD EPYC).", "Together these used 2.5 vCPU-hours."]}}